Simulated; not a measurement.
{"material": "amorphous SiO₂/largely crystalline HfO₂ with an oxide layer of 75% Tc and 25% Nb", "family": "dipole layers between amorphous silica and largely crystalline hafnia", "design": {"dopant": "Nb", "codopant": "Tc", "share": 75}, "added_cations_1e14_per_cm2": {"Nb": 1.81, "Tc": 5.44}, "method": "Learned potentials made this structure. NEP89 quenched the two films, and PET-MAD relaxed them, and then, with every mass set to 25 u, melted the middle of the stack at 5000 K, held it at 3200 K for 4.5 ps, cooled it to 1400 K in 9 ps and then to 100 K, and relaxed it. r²SCAN at 500 eV (PAW, Γ point, dipole correction) then relaxed it for up to 12 steps, towards 0.12 eV/Å. Atoms tagged 0 stayed where the potentials put them, and those tagged 2 moved as one body. The undoped stacks' and crystalline oxides' values were calculated beforehand in the DFT code, with the same PAW files. A threshold shift is the vacuum step of a blank, which is the same stack with a layer of HfO₂, less this stack's. In trials with Tc alone, no chain of bonds joined the silica to the hafnia in 8 of 11 cells. The shift of such a cell is that of two separate faces with the oxide between them, and not of a bonded gate stack.", "check_against_measurements": "This method missed its check: for six elements, differences between mean shifts were 0.32 V off, where 0.25 was allowed and predicting no change gives 0.44. That supports a large change's direction, and not its size. The other quantities are unchecked. No measured shift was compared for Nb. No measured shift was compared for Tc.", "limits": "There is no silicon channel, gate metal or fixed charge, and the layer was put at the interface by hand. The potentials have no explicit long-range electrostatics. PET-MAD's energies favour large dipoles more than r²SCAN's do, so it probably exaggerates differences between layers. The slab's free faces can set its gap. The melt's height is fixed by an assumed volume for each oxide, which the added thickness mostly repeats.", "note": "This is one small glass. Its step scatters from glass to glass by 0.6 to 1.2 V, depending on the layer, so only the mean of many is a prediction. A state's shares are as the DFT code divides it among the atoms, and another division would give other shares.", "zero_of_the_shifts": "The blank only adds HfO₂ to HfO₂, which should shift nothing, yet its vacuum step lies 0.26 ± 0.05 V from that of the stack with no layer, for an unknown cause. So the zero of these shifts is unsure by about that much, and those from the blank were mostly more negative than the measured ones.", "left_out_of_the_mean_because": "the gap was under 0.2 eV", "r2SCAN": {"vacuum_step_hafnia_less_silica_eV": 0.261, "slab_gap_eV": 0.016, "highest_filled_state_shares": {"O": 0.9, "Si": 0.0, "Hf": 0.03, "Tc": 0.07, "Nb": 0.0}, "lowest_empty_state_shares": {"O": 0.5, "Si": 0.01, "Hf": 0.01, "Tc": 0.47, "Nb": 0.01}, "threshold_shift_V": -0.808, "largest_force_left_eV_per_angstrom": 0.618, "dopants": {"Nb": {"effective_coordination_number": 4.49, "oxygen_bond_angstrom": 1.909, "share_of_its_oxygens_on_Si": 0.0, "share_of_its_oxygens_on_Hf": 0.7}, "Tc": {"effective_coordination_number": 3.95, "oxygen_bond_angstrom": 1.733, "share_of_its_oxygens_on_Si": 0.32, "share_of_its_oxygens_on_Hf": 0.08}}, "Si_O_Si_bridges": 44, "oxygens_on_one_Si": 9, "O_O_bonds": 0}, "structure_from_the_learned_potentials": {"cell_angstrom": [10.5, 10.5, 32.0], "elements": "O O Si Si O O O O O Si O O O Si Si Si O O Si O Si O O Si O Si O Si O O O O O O O Si Si O Si O Si Si Si O O O Si Si O Si O O O O Si O O Si O O O O O O Si O O O O O Si O Hf O O O O Hf Hf Hf O O O O O Hf O Hf O Hf O O O O Hf Hf O O Hf O O O Hf Hf Hf O O O O Hf O O Hf O O Hf Hf O O O O O O O O Hf O Hf O O O O Hf O O O Hf Hf O Hf O O Hf O Tc Tc O O Nb O O O O Tc O O O O O O O Tc Nb O O O O O O O O O O O Tc O Tc O", "tags": "0101110001010011111010110011101101100000001000010100000110111011010100112212122211112121211122221212111212221122211211221221111211121221222112121111111111111111111111111111111111", "positions_angstrom": [[4.548, 9.423, 6.403], [9.802, 3.485, 9.49], [1.286, 8.733, 9.012], [0.582, 2.544, 9.85], [3.797, 1.974, 13.598], [3.68, 1.668, 11.001], [8.358, 1.677, 8.573], [8.595, 7.397, 7.866], [8.01, 4.345, 7.678], [4.395, 5.496, 10.198], [7.079, 8.586, 5.913], [0.413, 1.503, 11.062], [4.397, 6.359, 8.79], [4.321, 5.8, 7.293], [6.093, 9.605, 13.192], [3.628, 0.878, 12.416], [8.889, 8.699, 10.198], [2.786, 3.728, 15.198], [9.387, 6.014, 11.865], [0.946, 1.65, 8.555], [9.336, 7.367, 9.322], [2.76, 8.645, 8.324], [5.954, 1.479, 9.813], [3.46, 3.546, 13.666], [8.089, 6.135, 5.687], [7.242, 4.876, 6.334], [7.593, 9.672, 12.439], [4.543, 2.316, 9.803], [4.769, 10.259, 12.502], [6.336, 0.711, 5.431], [5.75, 8.048, 12.676], [2.941, 5.759, 10.892], [6.229, 2.314, 7.47], [5.905, 9.161, 14.843], [2.19, 3.966, 12.76], [0.662, 1.818, 6.944], [0.393, 9.435, 6.337], [3.767, 2.085, 8.405], [6.037, 2.273, 5.873], [2.039, 2.406, 6.368], [8.977, 3.139, 8.142], [6.831, 1.205, 8.471], [0.926, 0.043, 11.542], [0.237, 0.528, 6.038], [6.647, 10.227, 7.85], [4.456, 2.57, 5.732], [3.451, 2.866, 6.988], [8.908, 8.924, 11.822], [1.895, 8.942, 5.896], [1.782, 4.764, 11.414], [9.952, 2.892, 6.859], [6.951, 3.549, 5.361], [3.434, 4.455, 7.27], [9.718, 8.455, 5.744], [8.378, 7.651, 6.279], [4.723, 3.919, 9.974], [1.678, 3.658, 10.24], [3.227, 8.516, 6.75], [10.169, 9.833, 12.235], [0.435, 5.552, 11.799], [2.162, 0.212, 12.563], [3.613, 6.975, 6.423], [4.361, 2.804, 17.914], [9.375, 0.97, 14.157], [6.135, 9.835, 6.353], [8.89, 6.122, 10.302], [0.512, 7.299, 9.189], [9.168, 7.485, 12.511], [0.296, 9.447, 7.95], [5.799, 5.492, 6.727], [8.667, 4.528, 14.48], [1.44, 9.589, 10.347], [1.564, 0.206, 25.109], [5.399, 8.961, 24.63], [1.24, 6.01, 15.773], [0.196, 0.21, 26.582], [1.16, 7.349, 22.954], [9.401, 1.956, 26.209], [1.563, 7.206, 25.108], [9.401, 8.955, 26.212], [6.414, 5.496, 21.267], [9.367, 0.298, 22.808], [0.668, 4.476, 20.433], [3.496, 10.17, 19.339], [5.444, 7.209, 26.588], [7.974, 5.669, 17.938], [8.256, 0.206, 26.637], [5.442, 8.802, 22.51], [2.676, 1.956, 24.825], [0.541, 5.366, 22.21], [4.202, 7.242, 22.922], [1.25, 9.183, 20.967], [0.196, 7.209, 26.582], [8.256, 3.707, 26.636], [4.148, 8.955, 26.213], [6.812, 7.207, 25.114], [8.98, 2.291, 21.463], [0.148, 5.462, 24.625], [7.872, 0.445, 21.405], [7.924, 1.957, 24.826], [2.688, 5.66, 21.732], [8.555, 0.348, 19.376], [4.701, 5.339, 22.434], [1.563, 3.707, 25.108], [2.695, 7.644, 21.396], [8.255, 7.206, 26.639], [5.444, 0.208, 26.586], [7.925, 5.458, 24.825], [2.751, 5.06, 18.113], [5.235, 2.135, 22.583], [7.926, 8.956, 24.826], [5.444, 3.708, 26.588], [4.148, 5.456, 26.214], [8.182, 1.955, 11.875], [4.016, 3.62, 22.99], [4.149, 1.955, 26.215], [8.089, 6.886, 21.203], [9.878, 6.112, 17.924], [0.149, 8.961, 24.625], [5.398, 5.461, 24.631], [5.652, 5.275, 17.824], [0.196, 3.708, 26.58], [3.003, 3.707, 26.636], [6.892, 7.447, 22.9], [10.248, 6.885, 20.807], [0.176, 1.911, 22.448], [6.626, 3.607, 23.02], [6.813, 0.206, 25.114], [6.442, 0.209, 22.979], [8.65, 8.875, 21.512], [8.944, 5.144, 22.052], [3.004, 0.206, 26.637], [0.811, 5.996, 19.242], [0.148, 1.961, 24.623], [2.677, 8.957, 24.822], [1.401, 0.266, 22.946], [9.4, 5.456, 26.21], [6.812, 3.707, 25.114], [5.397, 1.962, 24.63], [7.634, 3.8, 21.156], [7.592, 7.075, 19.303], [3.003, 7.206, 26.635], [10.451, 9.071, 22.454], [2.676, 5.457, 24.824], [4.31, 4.379, 18.502], [1.142, 4.354, 15.683], [1.049, 1.456, 20.675], [7.735, 3.168, 14.362], [5.003, 9.125, 19.287], [3.579, 9.502, 22.036], [8.598, 5.082, 12.943], [6.512, 0.736, 13.903], [7.988, 4.229, 19.236], [7.982, 1.614, 13.499], [4.446, 4.289, 20.201], [6.179, 9.745, 20.653], [7.651, 2.125, 17.359], [6.524, 2.018, 20.98], [4.694, 7.706, 20.409], [3.618, 6.794, 13.709], [5.476, 5.984, 11.31], [5.142, 6.39, 13.143], [2.473, 0.316, 20.965], [3.745, 1.541, 21.388], [7.381, 7.48, 16.606], [0.71, 3.702, 17.149], [1.089, 3.608, 23.027], [6.198, 6.189, 14.425], [8.059, 10.028, 16.313], [4.719, 4.432, 13.306], [8.321, 5.202, 15.84], [2.24, 7.299, 19.492], [6.476, 10.014, 18.033], [10.278, 3.97, 14.548], [8.492, 0.709, 17.661], [4.953, 8.343, 17.388], [6.475, 8.889, 16.545], [10.086, 1.009, 17.255]]}, "structure_after_r2SCAN": {"cell_angstrom": [10.5, 10.5, 32.0], "elements": "O O Si Si O O O O O Si O O O Si Si Si O O Si O Si O O Si O Si O Si O O O O O O O Si Si O Si O Si Si Si O O O Si Si O Si O O O O Si O O Si O O O O O O Si O O O O O Si O Hf O O O O Hf Hf Hf O O O O O Hf O Hf O Hf O O O O Hf Hf O O Hf O O O Hf Hf Hf O O O O Hf O O Hf O O Hf Hf O O O O O O O O Hf O Hf O O O O Hf O O O Hf Hf O Hf O O Hf O Tc Tc O O Nb O O O O Tc O O O O O O O Tc Nb O O O O O O O O O O O Tc O Tc O", "tags": "0101110001010011111010110011101101100000001000010100000110111011010100112212122211112121211122221212111212221122211211221221111211121221222112121111111111111111111111111111111111", "positions_angstrom": [[4.548, 9.423, 6.403], [9.817, 3.505, 9.468], [1.286, 8.733, 9.012], [0.608, 2.588, 9.836], [3.792, 2.042, 13.622], [3.68, 1.77, 11.013], [8.358, 1.677, 8.573], [8.595, 7.397, 7.866], [8.01, 4.345, 7.678], [4.474, 5.514, 10.197], [7.079, 8.586, 5.913], [0.433, 1.555, 11.048], [4.397, 6.359, 8.79], [4.321, 5.8, 7.293], [6.184, 9.755, 13.013], [3.629, 0.967, 12.42], [8.96, 8.745, 10.102], [2.956, 3.924, 15.194], [9.491, 6.123, 11.866], [0.946, 1.65, 8.555], [9.35, 7.368, 9.307], [2.76, 8.645, 8.324], [5.952, 1.479, 9.809], [3.522, 3.631, 13.633], [8.089, 6.135, 5.687], [7.242, 4.876, 6.334], [7.544, 9.717, 12.102], [4.56, 2.344, 9.795], [4.781, 10.357, 12.474], [6.336, 0.711, 5.431], [5.731, 8.132, 12.702], [3.045, 5.772, 10.926], [6.229, 2.314, 7.47], [6.36, 9.493, 14.624], [2.211, 4.03, 12.766], [0.662, 1.818, 6.944], [0.393, 9.435, 6.337], [3.767, 2.085, 8.405], [6.037, 2.273, 5.873], [2.039, 2.406, 6.368], [8.977, 3.139, 8.142], [6.831, 1.205, 8.471], [0.943, 0.091, 11.523], [0.237, 0.528, 6.038], [6.647, 10.227, 7.85], [4.456, 2.57, 5.732], [3.451, 2.866, 6.988], [8.93, 9.004, 11.712], [1.895, 8.942, 5.896], [1.838, 4.822, 11.405], [9.952, 2.892, 6.859], [6.951, 3.549, 5.361], [3.434, 4.455, 7.27], [9.718, 8.455, 5.744], [8.378, 7.651, 6.279], [4.793, 3.943, 9.932], [1.688, 3.722, 10.226], [3.227, 8.516, 6.75], [10.169, 9.9, 12.196], [0.549, 5.714, 11.752], [2.177, 0.27, 12.542], [3.613, 6.975, 6.423], [5.154, 3.812, 17.43], [9.523, 1.393, 13.666], [6.135, 9.835, 6.353], [8.92, 6.151, 10.322], [0.512, 7.299, 9.189], [9.188, 7.597, 12.455], [0.296, 9.447, 7.95], [5.799, 5.492, 6.727], [8.9, 4.873, 14.625], [1.447, 9.613, 10.334], [2.451, 1.203, 25.007], [6.286, 9.957, 24.528], [1.628, 6.393, 15.557], [1.083, 1.206, 26.48], [1.981, 8.326, 22.808], [10.288, 2.952, 26.107], [2.45, 8.203, 25.006], [10.288, 9.951, 26.11], [7.263, 6.439, 21.017], [10.255, 1.292, 22.719], [1.456, 5.379, 20.321], [4.479, 11.125, 19.207], [6.331, 8.206, 26.486], [8.653, 6.629, 17.818], [9.143, 1.202, 26.536], [6.25, 9.79, 22.47], [3.563, 2.953, 24.723], [1.353, 6.349, 22.121], [5.019, 8.146, 22.681], [2.112, 10.138, 20.814], [1.084, 8.206, 26.48], [9.143, 4.703, 26.534], [5.035, 9.951, 26.111], [7.7, 8.203, 25.012], [9.863, 3.264, 21.372], [1.036, 6.458, 24.523], [8.744, 1.396, 21.364], [8.811, 2.953, 24.724], [3.366, 6.596, 21.518], [9.326, 1.499, 19.277], [5.843, 6.337, 22.445], [2.45, 4.703, 25.006], [3.508, 8.542, 21.143], [9.142, 8.202, 26.537], [6.331, 1.205, 26.485], [8.812, 6.454, 24.723], [3.413, 5.932, 17.772], [6.086, 3.145, 22.484], [8.814, 9.952, 24.724], [6.332, 4.705, 26.486], [5.035, 6.452, 26.112], [8.113, 2.824, 11.934], [4.9, 4.675, 22.712], [5.036, 2.952, 26.113], [8.928, 7.888, 21.03], [10.582, 6.985, 17.688], [1.036, 9.957, 24.524], [6.285, 6.458, 24.529], [6.353, 6.329, 17.619], [1.083, 4.704, 26.478], [3.89, 4.704, 26.534], [7.663, 8.34, 22.769], [11.01, 7.802, 20.56], [1.082, 2.89, 22.326], [7.466, 4.698, 22.899], [7.7, 1.202, 25.013], [7.308, 1.188, 22.884], [9.543, 9.839, 21.452], [9.755, 6.151, 21.928], [3.891, 1.202, 26.535], [1.524, 6.862, 19.048], [1.036, 2.958, 24.521], [3.564, 9.953, 24.72], [2.288, 1.22, 22.818], [10.287, 6.453, 26.108], [7.699, 4.703, 25.012], [6.284, 2.958, 24.528], [8.521, 4.758, 21.019], [8.328, 8.09, 19.144], [3.89, 8.202, 26.533], [11.361, 10.082, 22.377], [3.563, 6.453, 24.722], [5.015, 5.326, 18.156], [1.447, 4.763, 15.749], [1.956, 2.414, 20.543], [7.941, 3.512, 14.652], [5.948, 10.001, 19.199], [4.446, 10.359, 21.816], [8.847, 5.215, 13.038], [6.668, 1.1, 13.425], [8.828, 5.202, 19.098], [8.058, 2.146, 13.455], [5.142, 5.123, 19.826], [7.087, 10.564, 20.624], [8.053, 3.108, 17.476], [7.384, 2.987, 20.913], [5.425, 8.53, 20.057], [3.753, 6.768, 13.791], [5.586, 6.05, 11.257], [5.245, 6.446, 13.104], [3.352, 1.237, 20.779], [4.61, 2.387, 21.403], [8.343, 8.542, 16.331], [1.196, 4.425, 17.355], [1.934, 4.606, 22.919], [6.368, 6.177, 14.308], [7.947, 11.346, 15.767], [4.791, 4.466, 13.182], [8.664, 5.842, 15.818], [2.951, 8.156, 19.271], [7.617, 10.646, 17.981], [10.496, 4.255, 14.808], [8.822, 1.633, 17.607], [5.736, 9.386, 17.214], [7.192, 9.764, 16.252], [10.26, 1.654, 16.719]]}, "run_times": ["melt and quench of 2 cells with the learned potential PET-MAD, 64 runs (178 atoms): 2,289 to 5,426 s each on 4 vCPUs (AMD EPYC, Intel Xeon).", "r²SCAN relaxation, 127 runs (178 atoms): 216 to 880 s each on 16 vCPUs (AMD EPYC, Intel Xeon).", "HSE06 single point, 4 runs (178 atoms): 954 to 1,669 s each on 16 vCPUs (AMD EPYC, Intel Xeon)."]}